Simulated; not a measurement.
{"formula": "Tl2TeCl6", "space_group": "Fm-3m", "property": "electronic permittivity and Born charges", "method": {"name": "HSE06 perturbation theory, with the ions held, on the structure from r²SCAN+rVV10", "program": "dft", "known_error": "In our tests of HSE06 on 19 crystals without moments, the electronic permittivity was typically 2% from the measured one, and at worst 35% too low."}, "notes": ["The indices and the reflectance, at normal incidence, hold well below the gap and above the vibrations, and the polarisability is by Clausius and Mossotti's relation.", "Tensors have x along a and y in the plane of a and b, and a Born tensor is that of the atom at its site's listed position, with a row for each direction of the field.", "The values leave out spin–orbit coupling.", "The remaining notes are on the crystal's structure and ground state.", "Without spin–orbit coupling, the gap in r²SCAN+rVV10 of a halide of Tl or Pb is typically about 10% too narrow."], "caution": "Some of these results are doubtful; see the notes after them.", "structure": {"cell": {"a": 10.003}, "sites": [["Tl", "8c", 0.25, 0.25, 0.25], ["Te", "4a", 0, 0, 0], ["Cl", "24e", 0.2537, 0, 0]], "relaxed_in": "r²SCAN+rVV10", "starting_structure": "a measured one from the Crystallography Open Database"}, "values": {"electronic_permittivity": 4.15, "refractive_index": 2.04, "principal_refractive_indices": [2.036, 2.036, 2.036], "birefringence": 0.0, "reflectance_below_the_gap": 0.116, "electronic_polarisability_Å3_per_formula_unit": 30.6, "electronic_permittivity_tensor": [[4.15, 0, 0], [0, 4.15, 0], [0, 0, 4.15]], "born_charges_e": [{"site": "Tl", "mean": 1.81}, {"site": "Te", "mean": 4.78}, {"site": "Cl", "mean": -1.4, "tensor": [[-2.53, 0, 0], [0, -0.83, 0], [0, 0, -0.83]]}]}, "ground_state": {"method": "r²SCAN+rVV10", "program": "dft", "energy_above_hull_meV_per_atom": 0, "magnetic_order": "none"}, "notes_on_the_results": {"notes": ["The structure's stability wasn't tested in HSE06. In r²SCAN+rVV10 a vibration at Γ is imaginary, at 34i cm⁻¹."]}, "run_times": {"this_property": ["HSE06 single point (9 atoms, 16 k-points): 7 s on 16 vCPUs (AMD EPYC).", "HSE06 DFPT permittivity and Born charges with their ground state (9 atoms, 16 k-points, 32-point k-mesh for the field's response in a reduced basis, 600-point k-mesh for the sum of the electric susceptibility, 2×2×2 k-mesh for the exact exchange in that response): 12 min on 16 vCPUs (AMD EPYC).", "Together these used 3.2 vCPU-hours."]}}